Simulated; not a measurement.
{"formula": "FeZnGe", "space_group": "Pmmm", "property": "plasma frequency and Fermi velocity", "method": {"name": "r²SCAN", "program": "The DFT code and BoltzTraP2 26.3.1", "known_error": "In our tests on 28 metals, its plasma frequencies missed the measured ones by 13% in the median and were mostly too high, most of all in the magnets Fe and FeSn, at 1.7 and 2.6 times the measured."}, "notes": ["BoltzTraP2 interpolated the bands from 7252 irreducible k-points. The sums over the Fermi surface are at 300 K, without spin–orbit coupling. The plasma frequency is Drude's, unscreened. All electrons are taken to have one mean free path λ, which isn't calculated. Correlations that make electrons heavier are left out.", "These are the figures of the magnetic order that is given, and can change much with that order.", "The remaining notes are on the crystal's structure and ground state.", "r²SCAN puts the magnetic metals Cr, Fe and Co too low in energy beside many of their compounds, so one that has been made can seem unstable, most of all where that element is among its competing phases.", "r²SCAN can give a metal moments that are too large, or that the real one lacks, and can choose the wrong order."], "structure": {"cell": {"a": 2.701, "b": 3.964, "c": 4.342}, "sites": [["Fe", "1a", 0, 0, 0], ["Zn", "1d", 0.5, 0, 0.5], ["Ge", "1f", 0.5, 0.5, 0]], "relaxed_in": "r²SCAN", "starting_structure": "a calculated one from the Alexandria database"}, "values": {"plasma_frequency_eV": 2.01, "rms_fermi_velocity_1e5_m_per_s": 2.48, "resistivity_times_mean_free_path_1e-16_ohm_m2": 37.5, "lowest_plasma_frequency_eV": 1.17, "highest_plasma_frequency_eV": 2.37, "resistivity_times_mean_free_path_along_best_axis_1e-16_ohm_m2": 27.0, "resistivity_times_mean_free_path_along_worst_axis_1e-16_ohm_m2": 80.3}, "ground_state": {"method": "r²SCAN", "program": "dft", "energy_above_hull_meV_per_atom": 102, "magnetic_order": "antiferromagnetic"}, "notes_on_the_results": {"notes": ["The plasma frequency is 2.37 eV along b, 2.27 along a and 1.17 along c, with a root mean square of 2.01. On their own k-mesh, these sums have 0.39 states per eV and atom at the Fermi level.", "The resistivity times λ is 27.0 × 10⁻¹⁶ Ω m² along b, 32.8 along a and 80.3 along c, with a harmonic mean of 37.5."]}, "run_times": {"this_property": ["r²SCAN single point with band energies, 16 runs (6 atoms, 972 k-points, spin-polarised): from 14 s (bands at 136 k-points) to 28 s (bands at 1,209 k-points) on 16 vCPUs (AMD EPYC), summing to 5.6 min.", "BoltzTraP2, band interpolation and Boltzmann transport, 4 runs (6 atoms): from 9 s (10 bands, 136 irreducible k-points) to 70 s (12 bands, 2,744 irreducible k-points) on 4 vCPUs (AMD EPYC), summing to 1.8 min.", "BoltzTraP2, band interpolation and Boltzmann transport (6 atoms, 12 bands, 7,252 irreducible k-points): 3.2 min on 32 vCPUs (AMD EPYC).", "Together these used 3.3 vCPU-hours."]}}